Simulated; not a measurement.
{"formula": "FeS", "space_group": "P-62c", "property": "magnetic ordering temperature, exchange couplings and magnons", "method": {"name": "r²SCAN linear response, with a classical Monte Carlo", "program": "The DFT code and UppASD 6.0.2", "known_error": "On insulators it came within a fifth of the measured ordering temperature for 10 of 16 in our first test, but within a quarter for only 3 of 11 in a second, where it gave 0.5 to 5 times the measured one."}, "notes": ["The spins are turned slightly, with all the electrons free to relax, and the energy is mapped on E = −Σ J e·e over pairs of unit vectors, so a positive J favours parallel spins.", "The magnons are from linear spin-wave theory without anisotropy.", "The response is on a k-mesh of 108 points, with 252 empty bands and a smearing of 0.05 eV.", "The Curie–Weiss temperature is much rougher than an ordering temperature, and can have the wrong sign where couplings compete.", "A coupling's neighbours are the number of such pairs that an atom of its first site has, on average.", "With the same couplings, quantum spins S would have mean-field and Curie–Weiss temperatures (S + 1)/S times as large as these classical ones.", "For Cr, Mn, Fe and Ni, r²SCAN's couplings are about 1.1 to 1.7 times too strong (judging by Alaei et al., arXiv:2504.15764). Classical spins order too low, which partly hides that in the temperature.", "The remaining notes are on the crystal's structure and ground state.", "A real form can lie above another if it is made at high pressure or temperature. DFT can also misrank two forms, as r²SCAN puts rutile above anatase, and hcp Co above bcc.", "r²SCAN's large moments can open a gap in a chalcogenide or pnictide of Fe, Co or Ni that is really a metal, as FeSe is, though a real gap may also be over twice as wide.", "r²SCAN can choose the wrong magnetic order, or give one to a crystal that really has none."], "caution": "The crystal's structure or ground state is in some doubt; see the notes after the results.", "values": {"neel_temperature_K": 976, "mean_field_temperature_K": 1590, "curie_weiss_temperature_K": -49, "model_keeps_the_order": true, "magnon_bandwidth_meV": 296, "fastest_magnon_speed_km_per_s": 47, "slowest_magnon_speed_km_per_s": 39, "mean_spins_with_what_they_induce_μB": {"Fe": 3.52}, "chief_couplings": [{"pair": "Fe–Fe", "distance_Å": 2.72, "neighbours": 2, "spins": "parallel", "J_meV": 103.5}, {"pair": "Fe–Fe", "distance_Å": 2.98, "neighbours": 1, "spins": "opposed", "J_meV": -33.3}, {"pair": "Fe–Fe", "distance_Å": 3.03, "neighbours": 1, "spins": "opposed", "J_meV": -37.8}, {"pair": "Fe–Fe", "distance_Å": 3.78, "neighbours": 2, "spins": "parallel", "J_meV": 2.3}, {"pair": "Fe–Fe", "distance_Å": 3.9, "neighbours": 2, "spins": "parallel", "J_meV": -1.4}, {"pair": "Fe–Fe", "distance_Å": 4.07, "neighbours": 2, "spins": "opposed", "J_meV": -35.4}, {"pair": "Fe–Fe", "distance_Å": 4.52, "neighbours": 2, "spins": "opposed", "J_meV": -10.8}, {"pair": "Fe–Fe", "distance_Å": 4.84, "neighbours": 2, "spins": "opposed", "J_meV": -8.1}, {"pair": "Fe–Fe", "distance_Å": 5.01, "neighbours": 1, "spins": "opposed", "J_meV": -16.4}]}, "measured": ["The measured magnetic order is antiferromagnetic, with planes of opposite spin alternating along c (quoted by Ricci and Bousquet, arXiv:1511.01327, 2015).", "A real order can be non-collinear, or repeat over a longer distance than any of the few arrangements that are calculated.", "Measured: Curie-Weiss temperature -1160 K (troilite, single crystal, Fe1-xS, x near 0).", "Measured: Curie-Weiss temperature -917 K.", "Measured: Néel temperature 600 K (troilite).", "Measured: Néel temperature 597 K (approximate).", "Measured: Néel temperature 600 K (troilite, single crystal, Fe1-xS, x near 0)."], "structure": {"cell": {"a": 5.944, "c": 11.819}, "sites": [["Fe", "12i", 0.0733, 0.3978, 0.1219], ["S", "2a", 0, 0, 0], ["S", "4f", "1/3", "2/3", 0.5251], ["S", "6h", 0.3346, 0.3347, 0.25]], "relaxed_in": "r²SCAN", "starting_structure": "a measured one from the Crystallography Open Database"}, "ground_state": {"method": "r²SCAN", "program": "dft", "energy_above_hull_meV_per_atom": 41, "magnetic_order": "antiferromagnetic"}, "notes_on_the_results": {"notes": ["In this calculation it is an insulator.", "All of one atom's couplings add up to: Fe +412 meV. In such a sum each counts as positive where it favours this order. The model fades them out between 7 and 14 Å, and each sum is of the faded ones, though the chief couplings are given whole. In the model, parallel spins lie 212 meV per spin above this order, with the structure held.", "In the model this order is stable against every small turn, so no spiral, canting or other order lies lower.", "The remaining notes are on the crystal's structure and ground state.", "The crystal lies 41 meV per atom above another structure of this formula, a measured one (COD 4124261) in space group P4/nmm."]}, "run_times": {"this_property": ["r²SCAN single point (24 atoms, 75 k-points, spin-polarised, light settings): 10 s on 16 vCPUs (AMD EPYC).", "r²SCAN single point with exchange couplings (24 atoms, 108 k-points, spin-polarised): 28 min on 16 vCPUs (Intel Xeon).", "UppASD, classical Heisenberg Monte Carlo temperature scan with the model's ground state and spin waves (12 spins and 2,304 couplings per cell, supercells of some thousands of spins): 19 s on 16 vCPUs (Intel Xeon).", "Together these used 7.6 vCPU-hours."]}}